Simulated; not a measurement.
{"formula": "Ti5NbZn4", "space_group": "P4/mmm", "property": "magnetic ground state among collinear orders", "method": {"name": "r²SCAN", "program": "dft", "known_error": "On metals with no moment on V to Ni or in an f shell in our tests, it told rightly whether a magnet has a net moment or is an antiferromagnet in 4 of 7, gave moments to 7 of 18 that have no magnetic order, and made weak magnets' moments several times too large. Its competing phases and elements may have used any of our builds. Put on one zero, their energies agreed within 0.13 meV per atom in nine of ten, but about one magnetic run in fifty ended in another state."}, "notes": ["The moments are spins alone, and a site's is that within a sphere whose radius is about 0.4 of its atom's shortest bond.", "A label such as Ti1 counts that element's sites, in the structure's order."], "caution": "Some of these results are doubtful; see the notes after them.", "structure": {"cell": {"a": 3.224, "c": 15.302}, "sites": [["Ti", "1a", 0, 0, 0], ["Ti", "2g", 0, 0, 0.1958], ["Ti", "2g", 0, 0, 0.3947], ["Nb", "1d", 0.5, 0.5, 0.5], ["Zn", "2h", 0.5, 0.5, 0.0972], ["Zn", "2h", 0.5, 0.5, 0.2953]], "relaxed_in": "r²SCAN", "starting_structure": "a calculated one from the Alexandria database"}, "values": {"magnetic_order": "antiferromagnetic", "kind_of_order_is_decided_in_this_method": true, "net_moment_μB_per_formula_unit": 0.0, "site_moments_μB": {"Ti1": [0.51, -0.51], "Ti2": [0.62, -0.62], "Ti3": [0.77, -0.77]}, "list_of_orders": [{"order": "the ground state's order (spins opposed in none of the Ti1–Ti2 pairs at 3.00 Å, all of the Ti3–Ti3 pairs at 3.22 Å and none of the Ti2–Ti2 pairs at 5.99 Å)", "energy_meV_per_magnetic_atom": -23}, {"order": "spins opposed in none of the Ti1–Ti2 pairs at 3.00 Å, 4/5 of the Ti3–Ti3 pairs at 3.22 Å and none of the Ti2–Ti2 pairs at 5.99 Å (0.2 to 0.5 μB on Ti)", "energy_meV_per_magnetic_atom": -8.4}, {"order": "spins opposed in all of the Ti2–Ti2 pairs at 5.99 Å (0.5 μB on only 2/5 of the Ti)", "energy_meV_per_magnetic_atom": -0.4}, {"order": "parallel spins (0.3 μB on only 3/5 of the Ti)", "energy_meV_per_magnetic_atom": 0}, {"order": "spins opposed in all of the Ti1–Ti2 pairs at 3.00 Å and none of the Ti2–Ti2 pairs at 5.99 Å (0.5 μB on only 3/5 of the Ti)", "energy_meV_per_magnetic_atom": 0.7}]}, "ground_state": {"method": "r²SCAN", "program": "dft", "energy_above_hull_meV_per_atom": 38}, "notes_on_the_results": {"notes": ["By their coarse meshes of k-points, the list's energies can be several meV off.", "Spins are parallel out to 3.04 Å, and opposed in all of the Ti3–Ti3 pairs at 3.22 Å and in all of the Ti1–Ti1 pairs at 3.22 Å. Only some starts reach its moments, and DFT often gives such a metal moments that the real one lacks, so this one's may not be real.", "This is the lowest state found from 22 collinear starts. The list's distances and energies, per Ti, are from rougher runs with fewer k-points, on one structure close to the final one. With the two compared states relaxed and with the full k-points, this state lies 16.1 meV per Ti below the state without moments. The list leaves out further states, from −0.2 up."]}}